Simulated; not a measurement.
{"formula": "W2CoIr9", "space_group": "P4/mmm", "property": "Bader charges", "method": {"name": "r²SCAN, with Bader's analysis of the density", "program": "our DFT code", "known_error": "In our tests on over 100 crystals, our DFT code's and VASP's mean charges of an element differed by 0.01 e in the median, and by about 0.3 e at most, in perchlorates, where our DFT code's match a calculation with all the electrons."}, "notes": ["Sites are numbered by element in the order of the structure's list, and are given only where an element's atoms differ by 0.05 e or more.", "A Bader charge is not an oxidation state: in a salt it's usually smaller, and in an alloy it also counts how the atoms share the space.", "Our own script averages the atoms' charges, and gives any maximum of the density on a bond between two like atoms of a non-metal or metalloid to those atoms.", "Electrons between the atoms, as in an electride, count as an atom's unless the density has a maximum there.", "The values leave out spin–orbit coupling.", "The remaining notes are on the crystal's structure and ground state.", "r²SCAN puts the magnetic metals Cr, Fe and Co too low in energy beside many of their compounds, so one that has been made can seem unstable, most of all where that element is among its competing phases.", "r²SCAN can give a metal moments that are too large, or that the real one lacks, and can choose the wrong order."], "structure": {"cell": {"a": 3.853, "c": 11.514}, "sites": [["W", "2g", 0, 0, 0.3258], ["Co", "1a", 0, 0, 0], ["Ir", "1c", 0.5, 0.5, 0], ["Ir", "2e", 0, 0.5, 0.5], ["Ir", "2h", 0.5, 0.5, 0.3338], ["Ir", "4i", 0, 0.5, 0.1679]], "relaxed_in": "r²SCAN", "starting_structure": "a calculated one from the Alexandria database"}, "values": {"mean_charges_e": {"W": 1.38, "Co": 0.64, "Ir": -0.38}, "charges_of_unlike_sites_e": {"Ir1": -0.29, "Ir2": -0.42, "Ir3": -0.42, "Ir4": -0.35}, "mean_basin_volumes_Å3": {"W": 11.7, "Co": 9.7, "Ir": 15.3}}, "ground_state": {"method": "r²SCAN", "program": "our DFT code", "energy_above_hull_meV_per_atom": 12, "magnetic_order": "antiferromagnetic"}, "run_times": {"this_property": ["Our DFT code, r²SCAN single point with Bader charges (24 atoms, 270 k-points, spin-polarised): 3.0 min on 32 vCPUs (AMD EPYC)."]}}